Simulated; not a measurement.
{"formula": "Cr2Te2ICl", "space_group": "Pmm2", "property": "electric field gradients and quadrupole couplings", "method": {"name": "r²SCAN+rVV10", "program": "dft", "known_error": "In our tests on 74 crystals, none a known magnet or with a U, 83 quadrupole couplings lay typically 10% from the measured ones, but small ones can be far off, and in four salts with nearly degenerate d orbitals Fe's Mössbauer splittings were mostly 1.6 to 3 times too large."}, "notes": ["The gradients are for atoms at rest. Vzz is the tensor's principal value of largest size. A coupling is the size of eQVzz/h, for the isotope's tabulated quadrupole moment Q (Stone, IAEA, INDC(NDS)-0833, 2021). A site's number counts its element's sites in the structure's order.", "Spin–orbit coupling is left out, which can move the gradients at and beside Te and I. In our tests it moved some heavy elements' by next to nothing, and Bi's in Bi₂Se₃ by over half.", "The gradients are those of the magnetic state, whose order, uneven filling of the orbitals or slight distortion can give a site a gradient or an asymmetry that the structure's symmetry forbids. Where it makes a site's atoms differ, the largest is given. An NQR line leaves out the hyperfine field of that order, which would split it.", "The remaining notes are on the crystal's structure and ground state.", "Without a U, r²SCAN+rVV10 can turn an insulating oxide or halide with moments into a metal.", "r²SCAN+rVV10 can give a metal moments that are too large, or that the real one lacks, and can choose the wrong order.", "r²SCAN's large moments on Cr made several metals' volumes over 5% too large in our tests."], "caution": "The crystal's structure or ground state is in some doubt; see the notes after the results.", "structure": {"cell": {"a": 3.778, "b": 5.461, "c": 7.938}, "sites": [["Cr", "1a", 0, 0, 0], ["Cr", "1d", 0.5, 0.5, 0.2994], ["Te", "1b", 0, 0.5, 0.0551], ["Te", "1c", 0.5, 0, 0.2472], ["I", "1b", 0, 0.5, 0.5429], ["Cl", "1c", 0.5, 0, 0.8077]], "relaxed_in": "r²SCAN+rVV10", "starting_structure": "a calculated one, made by putting other elements into a structure from the Materials Project or the Crystallography Open Database and relaxing it with the learned potential PET-OMat"}, "values": {"sites": {"Cr1": {"Vzz_1e21_V_per_m2": 2.83, "asymmetry": 0.69, "isotope": "53Cr", "quadrupole_coupling_size_MHz": 10.3, "highest_NQR_line_MHz": 5.51}, "Cr2": {"Vzz_1e21_V_per_m2": 3.17, "asymmetry": 0.36, "isotope": "53Cr", "quadrupole_coupling_size_MHz": 11.5, "highest_NQR_line_MHz": 5.87}, "Te1": {"Vzz_1e21_V_per_m2": -9.64, "asymmetry": 0.33}, "Te2": {"Vzz_1e21_V_per_m2": -11.0, "asymmetry": 0.03}, "I": {"Vzz_1e21_V_per_m2": -31.1, "asymmetry": 0.02, "isotope": "127I", "quadrupole_coupling_size_MHz": 517, "highest_NQR_line_MHz": 155}, "Cl": {"Vzz_1e21_V_per_m2": -8.81, "asymmetry": 0.78, "Vzz_axis": "along b", "isotope": "35Cl", "quadrupole_coupling_size_MHz": 17.4, "highest_NQR_line_MHz": 9.54}}}, "ground_state": {"method": "r²SCAN+rVV10", "program": "dft", "energy_above_hull_meV_per_atom": 37, "magnetic_order": "ferromagnetic", "kind_of_order_is_decided_in_this_method": false}, "notes_on_the_results": {"notes": ["By Löwdin's projections, Cl's p orbital along the axis of Vzz holds 1.93 electrons, and the two across it 1.79 each on average. These counts move charge from anions to cations, so they compare only between sites with like neighbours, and to about 0.03 electron. In our tests an imbalance of under 0.2 electron followed the gradient poorly.", "At Cr1, Cr2, Te1, Te2 and I, a coarser mesh of k-points may change the gradient by up to a quarter, or by 0.04 × 10²¹ V/m² where it is small.", "The remaining notes are on the crystal's structure and ground state.", "The crystal's relaxation moved far from the starting structure.", "The magnetic order is undecided, since the lowest states are too close to rank with confidence."]}, "run_times": {"this_property": ["r²SCAN+rVV10 single point with electric field gradients, 2 runs (6 atoms, spin-polarised): 64 s (1,170 k-points) and 2.1 min (2,448 k-points) on 16 vCPUs (AMD EPYC).", "r²SCAN+rVV10 single point (6 atoms, 560 k-points, spin-polarised): 39 s on 16 vCPUs (AMD EPYC).", "Together these used 61 vCPU-minutes."]}}